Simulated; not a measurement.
{"formula": "Mg2NiAl3", "space_group": "P6_3/mmc", "property": "electric field gradients and quadrupole couplings", "method": {"name": "r²SCAN", "program": "our DFT code", "known_error": "In our tests on 74 crystals, 83 quadrupole couplings of various elements lay typically 10% from the measured ones, and within 25% four times in five, though small ones can be far off."}, "notes": ["The gradients are for atoms at rest. Vzz is the tensor's principal value of largest size. A coupling is the size of eQVzz/h, for the isotope's tabulated quadrupole moment Q (Stone, IAEA, INDC(NDS)-0833, 2021).", "The gradient at Ni is less sure than the known error says. In our repeats of gradients over 0.3 × 10²¹ V/m² that passed our other checks, our DFT code's and VASP's sizes differed by over a quarter at 17 of 48 sites of Ni and 12 of 44 of Ir, against 4% of all others."], "caution": "Some of these results are doubtful; see the notes after them.", "structure": {"cell": {"a": 5.248, "c": 8.128}, "sites": [["Mg", "4f", "1/3", "2/3", 0.0596], ["Ni", "2a", 0, 0, 0], ["Al", "6h", 0.8356, 0.6712, 0.25]], "relaxed_in": "r²SCAN", "starting_structure": "a calculated one from the Alexandria database"}, "values": {"sites": {"Mg": {"Vzz_1e21_V_per_m2": 0.02}, "Ni": {"Vzz_1e21_V_per_m2": -1.34, "asymmetry": 0.0, "isotope": "61Ni", "quadrupole_coupling_size_MHz": 5.26, "highest_NQR_line_MHz": 2.63}, "Al": {"Vzz_1e21_V_per_m2": 1.47, "asymmetry": 0.36, "Vzz_axis": "at right angles to c", "isotope": "27Al", "quadrupole_coupling_size_MHz": 5.21, "highest_NQR_line_MHz": 1.52}}}, "ground_state": {"method": "r²SCAN", "program": "our DFT code", "energy_above_hull_meV_per_atom": 23, "magnetic_order": "none"}, "notes_on_the_results": {"notes": ["By Löwdin's projections, Al's p orbital along the axis of Vzz holds 0.95 electrons, and the two across it 0.95 each on average. These counts move charge from anions to cations, so they compare only between sites with like neighbours, and to about 0.03 electron. In our tests an imbalance of under 0.2 electron followed the gradient poorly.", "At Mg and Ni, a coarser mesh of k-points may change the gradient by up to a quarter, or by 0.04 × 10²¹ V/m² where it is small.", "At Mg the asymmetry comes out as 0.00, and 25Mg's coupling and highest NQR line as 0.092 and 0.028 MHz. Only Vzz is given as a value, and it shows only that the gradient is near zero, since in a metal so small a one may be mostly the k-mesh's noise."]}, "run_times": {"this_property": ["Our DFT code, r²SCAN single point with electric field gradients (12 atoms, 1,152 k-points): 11 s on 16 vCPUs (AMD EPYC).", "Our DFT code, r²SCAN single point with electric field gradients (12 atoms, 600 k-points): 11 s on 4 vCPUs (AMD EPYC).", "Our DFT code, r²SCAN single point (12 atoms, 600 k-points): 17 s on 4 vCPUs (AMD EPYC).", "Together these used 4.8 vCPU-minutes."]}}